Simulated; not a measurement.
{"property": "binding energies and charge levels of a defect pair", "host": "germanium", "formula": "Ge", "space_group": "Fd-3m", "defect": "In on a site of Ge next to an interstitial H", "symbol": "In_Ge–H_i", "method": "The defects' values and the gaps are calculated by DFT, and not measured. The main ones are the hybrid HSE06's, with r²SCAN's beside them where those were obtained. The program is the DFT code, a plane-wave PAW code, at 420 eV, with one mean-value k-point in each supercell. In every functional the cell is held at r²SCAN's lattice, and the host's sites and the distances between them are r²SCAN's. At each charge r²SCAN relaxed many starts in the small cell (sites, bonds made or broken, spins and random moves), and the best of those in the main cell. HSE06 then relaxed the best few at the charges that might be stable, with further starts where a carrier might settle on one atom. In the main cell the lowest states' energies add r²SCAN's change from that k-point to a 2×2×2 mesh. Charged cells have Kumagai and Oba's correction (Phys. Rev. B 89, 195205), by our own code, with the static permittivity. Band edges are the perfect crystal's in the same functional, a hybrid's from a coarse mesh plus r²SCAN's change to a fine one, and they aren't shifted to the measured gap. As a check of the size, r²SCAN's lowest structures were relaxed again in the large cell. There is no spin–orbit coupling, dispersion term or vibrational energy. Each run's spin is collinear and fixed. Open shells with no net spin were tried only on dangling bonds in a covalent crystal, or where some moments had turned over by themselves. Holes on separate anions were mostly tried only with parallel spins, so their net spin is undecided.", "known_error": "Against 60 measured levels of pairs, most of them in Si and none a deep one in an oxide, this method's HSE06 missed by 0.09 eV on average and by at most 0.42, so close levels or spins may be in the wrong order, and 14 of the 60 came out metastable or at or beyond a band's edge. Against 18 measured binding energies HSE06 missed by 0.21 eV on average and by at most 0.74, nearly always binding too strongly. Other functionals' values weren't checked against measurements. Levels in wide-gap oxides and nitrides are probably less sure, since they move with the share of exact exchange. The large cell moved about 95% of r²SCAN's levels and bindings by 0.09 eV or less, though it tends to move a layered host's further. Searching 61 defects again, with three times the random moves, found a lower state in HSE06 for 5 of them, by 0.2 to 0.5 eV, and at 7 of 183 stable charges.", "definitions": "The two parts are nearest neighbours of their kinds of site, and an interstitial lies beside its partner or on an atom beside it. A binding energy is the separate parts' energy less the pair's, so it's positive where they attract. At a fixed charge the parts share it in the cheapest way that their counted states allow, which may leave a hole (h⁺) or an electron (e⁻) to the crystal. At a given Fermi level each has its own stable charge, and electrons come and go at that level. A neutral defect is the lowest of its neutral state and its charged ones with their carriers given to the crystal, at the band's edge or self-trapped. Each charge has the lowest sites, shape and spin that were found for it, so a level may join states on unlike sites. Levels are thermodynamic. Stable charges, structures and unlabelled values are HSE06's. A level at or just beyond an edge is of a localised state, and may lie inside the real gap, above all where HSE06's is too narrow. Another functional's values are for the same charges, from its own valence band, and may lie outside its own gap. They're left out where no such state was obtained in it, or its lowest isn't counted. A state isn't counted if a carrier has over 30% of its weight spread on the far half of the atoms, so shallow, hydrogen-like levels are missing, and such a donor or acceptor shows as charged across the gap. Nor is one in which the host breaks down at an extreme charge, by joining its anions with more holes than the parts bring or by further atoms leaving their sites, though most that have a milder charge's shape do count, as do most pairs with v_O at +2. Such states weren't searched in full. A state's energy is its cell's less the perfect cell's, with its electrons exchanged at the valence band's top and no reservoir for its atoms. Its nearest atoms are in Å from its middle. An atom's moment is the spin in its share of the cell, which can be a neighbour's dangling bond's. A small v is a vacancy.", "notes_with_values_in_HSE06_unless_they_name_another_method": [], "band_gap_eV": {"HSE06": 0.75, "r2SCAN": 0.35}, "binding_energies": {"at_fixed_charge": [{"reaction": "In_Ge(-1) + H_i(+1) → In_Ge–H_i(0)", "binding_eV": {"HSE06": 0.66, "r2SCAN": 0.64, "r2SCAN_in_the_large_cell": 0.64}}], "by_fermi_level_in_HSE06": [{"fermi_level": "the valence band's top", "reaction": "In_Ge(-1) + H_i(+1) → In_Ge–H_i(0)", "binding_eV": {"HSE06": 0.66}}, {"fermi_level": "mid-gap", "reaction": "In_Ge(-1) + H_i(+1) → In_Ge–H_i(0)", "binding_eV": {"HSE06": 0.66}}, {"fermi_level": "the conduction band's bottom", "reaction": "In_Ge(-1) + H_i(-1) → In_Ge–H_i(0) + 2 e⁻", "binding_eV": {"HSE06": 0.06}}], "between_neutral_defects_in_HSE06": {"binding_eV": {"HSE06": 1.33}, "with_their_carriers_in_the_crystal": ["In_Ge(-1)"]}}, "stable_charges_in_HSE06": [0], "charge_transition_levels": [], "parts_alone": {"In_Ge": {"stable_charges_in_HSE06": [-1], "charge_transition_levels": []}, "H_i": {"stable_charges_in_HSE06": [1, -1], "charge_transition_levels": [{"transition": "(+1/-1)", "above_valence_band_eV": {"HSE06": 0.45, "r2SCAN": 0.28, "r2SCAN_in_the_large_cell": 0.29}, "below_conduction_band_in_HSE06_eV": 0.3}], "levels_of_metastable_charges_between": [{"transition": "(+1/0)", "above_valence_band_eV": {"HSE06": 0.67}, "below_conduction_band_in_HSE06_eV": 0.08}, {"transition": "(0/-1)", "above_valence_band_eV": {"HSE06": 0.23}, "below_conduction_band_in_HSE06_eV": 0.52}]}}, "states": [{"method": "HSE06, with r²SCAN's change to the finer mesh in its energy", "charge": 0, "stable_for_fermi_levels_eV": [0.0, 0.75], "net_spin_μB": 0, "structure": "One In lies 0.49 Å from a 4-fold site of Ge, with 1 H at 1.89 Å and 3 Ge at 2.53 to 2.55 Å. One H lies between the sites, with 1 Ge at 1.56 Å and 1 In at 1.89 Å. Those two atoms are 1.89 Å apart.", "energy_eV": {"HSE06": -1320.287}, "of_which_Kumagai_Oba_correction_eV": 0, "nearest_atoms": ["In -0.44 -0.44 -0.71", "H 0.44 0.44 0.71", "Ge 1.47 1.47 1.29", "Ge 1.38 -1.71 -1.93", "Ge -1.71 1.37 -1.93", "Ge -1.71 -1.71 1.12", "Ge -0.19 2.75 2.53", "Ge 2.75 -0.19 2.53", "Ge 2.69 2.69 -0.43"], "next_state_found": {"method": "HSE06", "higher_by_eV": {"HSE06": 0.41}, "net_spin_μB": 0, "structure": "One In lies on a 4-fold site of Ge, with 4 Ge at 2.54 to 2.57 Å. One H lies between the sites, with 2 Ge at 1.65 to 1.68 Å. Those two atoms are 3.60 Å apart. Of the host's other atoms, these have drawn apart: Ge–Ge from 2.46 to 3.20 Å."}}, {"method": "HSE06, with r²SCAN's change to the finer mesh in its energy", "charge": -1, "stable_for_fermi_levels_eV": null, "net_spin_μB": 1, "structure": "One H lies between the sites, with 1 Ge at 1.64 Å. One In lies on a 4-fold site of Ge, with 4 Ge at 2.58 to 2.79 Å. Those two atoms are 4.43 Å apart. Its largest moments, in μB, are 0.22 on In and 0.10 on H.", "energy_eV": {"HSE06": -1319.16}, "of_which_Kumagai_Oba_correction_eV": 0.05}, {"method": "HSE06, with r²SCAN's change to the finer mesh in its energy", "charge": -2, "stable_for_fermi_levels_eV": null, "net_spin_μB": 0, "structure": "One H lies between the sites, with 1 Ge at 1.64 Å. One In lies on a 4-fold site of Ge, with 4 Ge at 2.56 to 2.57 Å and 1 H at 2.94 Å. Those two atoms are 2.94 Å apart.", "energy_eV": {"HSE06": -1318.589}, "of_which_Kumagai_Oba_correction_eV": 0.225}], "search": {"charges_tried": [-4, -3, -2, -1, 0, 1, 2], "r2SCAN_relaxations_in_the_small_cell": 321, "r2SCAN_relaxations_in_the_main_cell": 25, "HSE06_relaxations": 10}, "host_crystal": {"lattice": "relaxed in r²SCAN", "primitive_cell_Å": ["0.0000 2.8377 -2.8377", "-2.8373 -2.8377 0.0000", "0.0000 2.8377 2.8377"], "atoms_Å": ["Ge -2.1280 0.7094 -2.1283", "Ge -0.7093 2.1283 2.1283"], "static_permittivity_in_r2SCAN_xx_yy_zz": [17.6, 17.6, 17.6], "supercells": {"small": {"atoms": 64, "nearest_image_Å": 11.3}, "main": {"atoms": 216, "nearest_image_Å": 17.0, "matrix": [[3, 6, 3], [3, 0, 3], [3, 0, -3]], "k_point": [0.23, -0.23, -0.25]}, "large": {"atoms": 440, "nearest_image_Å": 23.7}}}, "run_times": ["search of many r²SCAN relaxations, four at a time, in the small cell, 11 runs (64 to 65 atoms): 621 to 1,747 s each on 16 vCPUs (AMD EPYC).", "r²SCAN relaxation, in the main cell: 79 s on 32 vCPUs (AMD EPYC).", "r²SCAN relaxation, in the main cell, 25 runs: 6 to 18 s each on one H100.", "HSE06 band edges, in the primitive cell (2 atoms): 10 s on 32 vCPUs (AMD EPYC).", "r²SCAN band edges, in the primitive cell, 2 runs (2 atoms): 6 to 20 s each on 32 vCPUs (AMD EPYC).", "HSE06 relaxation, in the main cell, 11 runs: 16 to 43 s each on one H100.", "r²SCAN single point, in the main cell on 2×2×2 k-points: 239 s on 32 vCPUs (AMD EPYC).", "r²SCAN single point, in the main cell on 2×2×2 k-points, 12 runs: 11 to 20 s each on one H100.", "r²SCAN single point, in the main cell, 5 runs: 5 to 8 s each on one H100.", "r²SCAN relaxation, in the large cell, 3 runs: 14 to 22 s each on one H100."]}